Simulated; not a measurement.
{"formula": "Ni4PtZn3", "space_group": "Pmma", "property": "orbital make-up of the electronic states", "method": {"name": "r²SCAN, with Löwdin's projections of the states", "program": "our DFT code", "known_error": "In our tests on 61 crystals, our DFT code and VASP agreed within 0.05 eV on a centre and 1 point on a share nine times in ten, but another choice of orbitals often changes a share by 10 to 60% of itself, and typically moves a centre by 0.1 eV, or by 0.3 for an early metal's d and 0.7 for a metal's p."}, "notes": ["Our DFT code projects the states on free atoms' orbitals, made orthogonal by Löwdin's method, and our own script averages over energy, so counts and shares are approximate.", "A shell's centre is the mean energy of the middle 80% of its filled states, over all its element's atoms, and its marks are the means around their 10% and 90% points. Its count includes its share of the bonds, so a formally empty shell has one too.", "In our tests against measurement (in arXiv:1505.05245 and arXiv:2007.11150), r²SCAN put the d states of Zn and Cd 1.6 to 3.2 eV too high.", "Energies are from the Fermi level, and states are counted down to −12 eV, or −17 for Zn 3d. A shell may have gaps between its marks, so its centre is a mean and needn't be a level. Weight in a distant band can pull a mark far out, and the centre too.", "Densities of states are of both spins, and are converged to about 5%, except beside narrow peaks and in dips. Those at the Fermi level are averaged over about 0.1 eV, so beside a steep edge they take in its tail.", "The rest of the states lies in shells that aren't named, such as most elements' outer s, or in no orbital, as between the atoms. Most metals' empty p shells aren't projected on, so their neighbours' counts and shares take in part of that weight.", "These states are calculated without spin–orbit coupling, which would split Pt 5d."], "caution": "The crystal's structure or ground state is in some doubt; see the notes after the results.", "values": {"filled_shells": {"Ni 3d": {"electrons_per_atom": 9.0, "centre_eV": -1.63, "lower_mark_eV": -3.5, "upper_mark_eV": -0.6}, "Pt 5d": {"electrons_per_atom": 9.2, "centre_eV": -3.75, "lower_mark_eV": -5.8, "upper_mark_eV": -0.8}, "Zn 3d": {"electrons_per_atom": 10.0, "centre_eV": -7.4, "lower_mark_eV": -7.9, "upper_mark_eV": -6.6}}, "states_at_the_fermi_level_per_eV_per_atom": 0.7, "mean_states_per_eV_per_atom_in_ranges_from_the_fermi_level": {"−1.5 to 0 eV": 1.75, "−0.3 to 0 eV": 0.79, "0 to 0.3 eV": 0.58, "0 to 1.5 eV": 0.39}, "shares_at_the_fermi_level_percent": {"Ni 3d": 68, "Pt 5d": 14, "Zn 3d": 1, "the rest": 17}, "states_at_the_fermi_level_per_eV_per_atom_of_its_element": {"Ni 3d": 0.95, "Pt 5d": 0.8, "Zn 3d": 0.011}}, "structure": {"cell": {"a": 8.354, "b": 5.279, "c": 4.355}, "sites": [["Ni", "4g", 0, 0.2581, 0], ["Ni", "4k", 0.25, 0.2531, 0.3534], ["Pt", "2c", 0, 0, 0.5], ["Zn", "2d", 0, 0.5, 0.5], ["Zn", "2e", 0.25, 0, 0.8677], ["Zn", "2f", 0.25, 0.5, 0.8713]], "relaxed_in": "r²SCAN", "starting_structure": "a calculated one from the Alexandria database"}, "ground_state": {"method": "r²SCAN", "program": "our DFT code", "energy_above_hull_meV_per_atom": 72, "magnetic_order": "ferromagnetic", "kind_of_order_is_decided_in_this_method": false}, "notes_on_the_results": {"notes": ["Within 1.5 eV of the Fermi level the density of states, per eV and atom and averaged over about 0.1 eV, is highest (3.06) at −1.00 eV. It stays above half of that from −1.43 to −0.63 eV. Within 1.5 eV of the Fermi level it is lowest (0.29) at the upper end of that range.", "The remaining notes are on the crystal's structure and ground state.", "The magnetic order is undecided, since the lowest states are too close to rank with confidence. DFT often gives a metal weak moments that the real one lacks, so this one's may not be real."]}, "run_times": {"this_property": ["Our DFT code, r²SCAN single point with density of states (16 atoms, 280 k-points, 1,560-point k-mesh for the density of states, spin-polarised): 4.1 min on 16 vCPUs (Intel Xeon)."]}}